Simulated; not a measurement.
{"formula": "ScCoSn", "space_group": "Cmcm", "property": "Bader charges", "method": {"name": "r²SCAN, with Bader's analysis of the density", "program": "our DFT code", "known_error": "In our tests on over 100 crystals, our DFT code's and VASP's mean charges of an element differed by 0.01 e in the median, and by about 0.3 e at most, in perchlorates, where our DFT code's match a calculation with all the electrons."}, "notes": ["A Bader charge is not an oxidation state: in a salt it's usually smaller, and in an alloy it also counts how the atoms share the space.", "Our own script averages the atoms' charges, and gives any maximum of the density on a bond between two like atoms of a non-metal or metalloid to those atoms.", "Electrons between the atoms, as in an electride, count as an atom's unless the density has a maximum there.", "The values leave out spin–orbit coupling.", "The remaining notes are on the crystal's structure and ground state.", "r²SCAN puts the magnetic metals Cr, Fe and Co too low in energy beside many of their compounds, so one that has been made can seem unstable, most of all where that element is among its competing phases.", "r²SCAN can give a metal moments that are too large, or that the real one lacks, and can choose the wrong order."], "caution": "The crystal's structure or ground state is in some doubt; see the notes after the results.", "values": {"mean_charges_e": {"Sc": 1.43, "Co": -0.68, "Sn": -0.75}, "mean_basin_volumes_Å3": {"Sc": 11.9, "Co": 15.5, "Sn": 26.3}}, "structure": {"cell": {"a": 4.263, "b": 11.609, "c": 4.339}, "sites": [["Sc", "4c", 0, 0.108, 0.25], ["Co", "4c", 0, 0.7543, 0.25], ["Sn", "4c", 0, 0.3822, 0.25]], "relaxed_in": "r²SCAN", "starting_structure": "a calculated one from the Alexandria database"}, "ground_state": {"method": "r²SCAN", "program": "our DFT code", "energy_above_hull_meV_per_atom": 57, "magnetic_order": "antiferromagnetic"}, "notes_on_the_results": {"notes": ["The remaining notes are on the crystal's structure and ground state.", "Another structure of this formula, one from the Materials Project in space group Pnma, lies 35 meV per atom below the crystal."]}, "run_times": {"this_property": ["Our DFT code, r²SCAN single point with Bader charges (12 atoms, 432 k-points, spin-polarised): 60 s on 16 vCPUs (Intel Xeon)."]}}